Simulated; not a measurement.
{"formula": "Hf7TiO16", "space_group": "P1", "property": "point defect", "of": {"defect": "Nb on Hf's site", "site": ["Hf", "1a", 0.4781, 0.4805, 0.4979]}, "method": {"name": "HSE06 supercell at one k-point, with the atoms held where r²SCAN left them after a search in PBEsol, and corrected for its size", "program": "VASP 6.6.1, with our DFT code for the band gap and the permittivities, and pydefect 0.10.1 for the correction", "known_error": "Twenty donors' levels were 0.13 eV from measured ones on average, but the eight deeper than 0.1 eV were 0.3 off and the worst 1.2."}, "notes": ["Charges from +1 to −1 were calculated, in a supercell of 96 atoms whose images lie 10.1 Å apart. There, at one mean-value k-point, away from Γ, VASP relaxed eleven defect structures with PBEsol, and then, with r²SCAN, the best at each charge that the defect held. A relaxation stops, often at its first step in the second functional, once it is predicted to gain under 4 meV more in the first or 8 meV in the second, and that gain is counted. One that runs out of steps may have up to 50 meV left. The size correction (after Kumagai and Oba) uses a static permittivity of 22 to 30 by axis. Of three sites it is on the one that is lowest at a charge of +1, by 0.09 and 0.12 eV in PBEsol. Its other charges were started only there, and on another site its levels may differ. Of the seven sites that Hf has, only three were calculated.", "Only the nearest neighbours are listed, so longer bonds may be left out.", "In such a compound of Ti, HSE06's gap may be too wide as well as too narrow, and the levels' depths err with it.", "The remaining notes are on the crystal's structure and ground state.", "In a wide-gap oxide of Ti, V, Nb, Ta, Mo or W, the gap in r²SCAN is typically 0 to 15% below the measured edge of absorption, by our tests."], "caution": "Some of these results are doubtful; see the notes after them.", "values": {"host_band_gap_eV": 4.75, "stable_charges": [1, 0], "transition_levels": [{"charges": "+1/0", "above_valence_band_eV": 3.89, "below_conduction_band_eV": 0.85}]}, "structure": {"cell": {"a": 7.06, "b": 7.124, "c": 7.235, "alpha": 118.87, "beta": 119.17, "gamma": 90.49}, "sites": [["Hf", "1a", 0, 0, 0], ["Hf", "1a", 0.0075, 0.5163, 0.0634], ["Hf", "1a", 0.0269, 0.5351, 0.5632], ["Hf", "1a", 0.4781, 0.4805, 0.4979], ["Hf", "1a", 0.4913, 0.5043, 0.9958], ["Hf", "1a", 0.5164, 0.0303, 0.5565], ["Hf", "1a", 0.9709, 0.9864, 0.4948], ["Ti", "1a", 0.5167, 0.0335, 0.071], ["O", "1a", 0.0901, 0.3517, 0.2545], ["O", "1a", 0.1578, 0.5201, 0.8902], ["O", "1a", 0.1704, 0.915, 0.8098], ["O", "1a", 0.2937, 0.1664, 0.6597], ["O", "1a", 0.3516, 0.706, 0.3921], ["O", "1a", 0.3646, 0.1249, 0.3001], ["O", "1a", 0.3793, 0.6273, 0.7487], ["O", "1a", 0.4819, 0.3355, 0.1593], ["O", "1a", 0.5891, 0.8594, 0.2433], ["O", "1a", 0.6491, 0.0246, 0.9026], ["O", "1a", 0.6568, 0.4096, 0.7998], ["O", "1a", 0.8001, 0.6686, 0.6678], ["O", "1a", 0.8363, 0.2129, 0.3938], ["O", "1a", 0.8638, 0.6293, 0.3029], ["O", "1a", 0.8755, 0.1294, 0.7555], ["O", "1a", 0.9851, 0.8443, 0.1669]], "relaxed_in": "r²SCAN", "starting_structure": "an ordered model of a disordered alloy, made by putting other elements into a structure from the Materials Project or the Crystallography Open Database and relaxing it with the learned potential PET-OMat"}, "ground_state": {"method": "r²SCAN", "program": "our DFT code", "energy_above_hull_meV_per_atom": 38, "magnetic_order": "none"}, "notes_on_the_results": {"notes": ["VASP then ran HSE06 on two of the defect's structures and on the perfect cell, with the atoms held. Those are the states that were stable in r²SCAN or might become so, and the hybrid hasn't tested any other charge. The valence-band top is the perfect cell's highest level, moved by r²SCAN's step from its k-point to the true top, and the gap of 4.7 eV is HSE06's by our DFT code. These values leave out spin–orbit coupling, which hardly changes the ground state's gap.", "As the Fermi level rises through the gap, the defect's charge goes from +1 to 0. (+1/0) lies 3.89 eV above the valence-band top and 0.85 eV below the conduction-band bottom. No negative state was found to be stable in the gap.", "Counting from the valence-band top, the study from r²SCAN's energies, in the same gap, has (+1/0) at 3.79 eV.", "At a charge of +1, it has 7 O at 1.93 to 2.29 Å, where Hf had 7 O at 2.03 to 2.27 Å. At a charge of 0, with one unpaired electron and 87% of the atoms' spin on one Nb and one Ti, it has 7 O at 2.00 to 2.29 Å, where Hf had 7 O at 2.03 to 2.27 Å.", "Where Nb has a partly filled d or f shell, its levels are less sure, since its structures and spins are r²SCAN's, and a hybrid too can misplace such a shell. At a charge of −1 the extra electrons spread widely from each of the search's usual starting structures that settled in PBEsol, whose conduction band lies too low. A DX centre isn't ruled out."]}, "run_times": {"this_property": ["Our DFT code, r²SCAN single point (24 atoms, 48 k-points): 14 s on 16 vCPUs (AMD EPYC).", "Our DFT code, HSE06 single point with band energies (24 atoms, 3×3×3 k-mesh, bands at 2 k-points): 3.2 min on 16 vCPUs (AMD EPYC).", "Our DFT code, r²SCAN single point with band energies (24 atoms, 4×4×4 k-mesh, bands at 4 k-points): 16 s on 16 vCPUs (AMD EPYC).", "Our DFT code, r²SCAN DFPT Γ-point phonons, permittivity and Born charges with their ground state (24 atoms, 48 k-points, further k-points of its own for the field's response): 3.3 min on 16 vCPUs (AMD EPYC).", "pydefect, finite-size charge corrections, 12 runs: 2 to 4 s each on 4 vCPUs, summing to 36 s.", "Its runs, timed or not, include those on the perfect crystal, and the semilocal search for the defect's structures."]}}